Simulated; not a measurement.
{"formula": "EuTiO3", "space_group": "I4/mcm", "property": "optical response and colour of a metal", "method": {"name": "r²SCAN", "program": "dft", "known_error": "In our tests on 21 metals, its reflectance near 633 nm missed the measured one by 4 percentage points in the median, but by 19 to 28 in copper, TiN and AuAl₂, and in an earlier test by 38 in VN."}, "notes": ["The spectrum is that of independent particles, without local fields or spin–orbit coupling. The free electrons' damping isn't calculated, but taken as 0.1 eV. The transitions between bands are smeared by 0.1 eV, and their lifetimes, which would smooth peaks and dips, are left out.", "A reflectance is a flat surface's at normal incidence, and the colour is that of its mirror reflection in daylight. They and ε are means over polarisations. The film is free-standing and has that mean ε, and the sunlight is AM1.5G. The sphere is far smaller than the wavelength, and a value for a range is a mean over photon energy. The dip is the lowest clear local minimum from 390 to 750 nm, and its place is only rough.", "These are the figures of the magnetic order that is given, and can change much with that order. The plasma energy and colour can be far off if the moments are false. r²SCAN misplaces the f levels of Eu, so the transitions from or to them are unreliable.", "The remaining notes are on the crystal's structure and ground state.", "r²SCAN can make the volume of a compound of divalent Eu 5% too small.", "r²SCAN can choose the wrong magnetic order in a metal."], "caution": "Some of these results are doubtful; see the notes after them.", "values": {"unscreened_plasma_energy_of_free_electrons_eV": null, "polarisation_of_plasmon_and_onset": "none, as they are those of the mean ε", "lowest_plasmon_eV": null, "interband_onset_eV": null, "reflectance_percent": {"450 nm": 15, "550 nm": 10, "633 nm": 8, "650 nm": 9}, "permittivity_at_633_nm": {"ε1": 2.6, "ε2": 1.4}, "dip_in_reflectance": {"wavelength_nm": 600, "reflectance_percent": 7}, "interband_ε2": {"0.5 eV": 27, "0.75 eV": 15, "1 eV": 6.4, "1.25 eV": 3.3, "1.5 eV": 2.5, "2 eV": 1.2, "3 eV": 0.29, "5 eV": 7.3}, "colour_CIELAB": {"L*": 37, "a*": 0, "b*": -15, "C*": 15}, "sunlight_absorbed_by_an_opaque_piece_percent": 79, "daylight_through_a_10_nm_film_percent": 93, "width_of_hyperbolic_range_eV": 0.0, "absorption_of_a_small_sphere_in_water_um2_per_um3": {"400 to 700 nm": 2.6, "700 to 1350 nm": 14}, "mean_interband_ε2_from_800_to_2500_nm": 9.9}, "structure": {"cell": {"a": 5.473, "c": 7.869}, "sites": [["Eu", "4b", 0, 0.5, 0.25], ["Ti", "4c", 0, 0, 0], ["O", "4a", 0, 0, 0.25], ["O", "8h", 0.2073, 0.7073, 0]], "relaxed_in": "r²SCAN", "starting_structure": "a calculated one from the Materials Project"}, "ground_state": {"method": "r²SCAN", "program": "dft", "energy_above_hull_meV_per_atom": 0, "magnetic_order": "antiferromagnetic"}, "notes_on_the_results": {"notes": ["In this method it is a semimetal, whose few free carriers depend on how the Fermi level is smeared. Their plasma energy comes out about 0.4 eV, which is too rough to count as a value, and the plasmon gets none either.", "Up to 8 eV, the mean ε₂ of the transitions between bands has a local peak of 9.3 at 5.2 eV. It is already over 1 at 0.3 eV, the lowest energy that is looked at, so no onset is given. But it falls under 1 higher up. Counting only energies below 5 eV, it stays there longest from 2.04 eV, and that stretch ends at 3.52 eV.", "At 633 nm, depending on the polarisation, it reflects 9% across c and 7% along c, a contrast of 2 points.", "Between 0.5 and 5 eV, a small sphere of it in water absorbs with its most prominent peak at 1.10 eV, where its cross-section for each volume is 20 μm² per μm³ and ε is −2.3 + 4.6i for the polarisation that absorbs most. The sphere's plasmon needs ε₁ near −3.5 and a small ε₂.", "From 1.16 eV to 1.25 eV, ε₁ is negative for one polarisation and positive for another. But to count as hyperbolic it has to be larger in size than ε₂ in both, and no such range is 0.05 eV wide. Within that stretch it comes nearest at 1.20 eV, where ε is 0.49 + 3.6i across c and −0.58 + 3.6i along c.", "The remaining notes are on the crystal's structure and ground state.", "r²SCAN puts europium's filled 4f states too high, which often closes a gap. In that functional the crystal's electrons nearly fill whole bands, so the real one may well be a semiconductor."]}, "run_times": {"this_property": ["r²SCAN single point with independent-particle optics (10 atoms, 9×9×9 k-mesh, 122 bands, k·p interpolation between the k-points, spin-polarised): 3.2 min on 4 vCPUs (AMD EPYC)."]}}